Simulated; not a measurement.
{"subject": "A step of wet etching: the Ge–O bond of Ge(OH)F₂–OSiH₃, attacked in water by F⁻, with 3 further water molecules", "context": "The cluster is a free molecule that stands for one site of SiGe's oxide, with no lattice to hold it. The etchant is met in ammonium fluoride and buffered HF. Clusters and etchants are crossed systematically, so this needn't be a workable etch, and one step's rate isn't a film's etch rate.", "cluster_smiles": "[OH][Ge:1]([F])([F])[O:2][SiH3]", "etchant_smiles": "[F-:3]", "numbered_atoms": "1 is the centre, 2 leaves it, and 3 or an atom like it attacks. Protons on N, O, S and halogens are free to move, so the names are of the starting forms.", "total_charge": -1, "method": {"search": "A learned potential (OrbMol-v2), with a correction for the solvent that we fitted to DFT, searched at random for the complexes, intermediates and saddles, with protons passing directly or by way of the other molecules. It kept only paths on which the named etchant breaks the named bond, though a water may bind the centre too, and which leave the cluster's other bonds whole. So an attack by another of the molecules, on another bond or on a capping group may be faster. Most of that search ran on a quicker network that we taught to copy the potential, which then refined the lowest. All structures are closed shells, so no path by way of radicals, or of the solid's own electrons and holes, was searched.", "structures_and_vibrations": "B3LYP-D4 in PySCF, in a C-PCM continuum of water with SMD's radii (but at least 2 Å for metals), then converged the lowest candidates, followed each saddle downhill to both its ends by relaxations in short steps, and gave the vibrations, by differences of its forces. Its basis is def2-SVP on H to F, and def2-TZVP on heavier atoms without the main groups' f functions, with diffuse functions on N, chalcogens and halogens. Every structure, vibration and energy here is from DFT or beyond. ", "energies": "Final energies are single points by PySCF, in the def2-TZVPD basis with density fitting, in SMD's continuum of water at 25 °C, with SMD18's radii for Br and I and at least 2 Å for each metal. Elements past Kr have def2's scalar-relativistic core potentials, and there is no other relativity, no spin–orbit coupling and no counterpoise correction. The second continuum is C-PCM, with 1.2 times the van der Waals radii (1.32 Å for H, and at least 2.4 Å for metals) and no surface tensions. The values in a vacuum are on the same structures. There most ions with two or more negative charges don't bind their last electrons, which only the basis holds in. CCSD(T) is a composite estimate of its basis limit in a vacuum, with ωB97M-V's solvation energy added: Hartree–Fock in quadruple zeta, MP2's correlation extrapolated from triple and quadruple zeta (both by PySCF), and Psi4's DLPNO-CCSD(T) less its local MP2 in triple zeta, with its normal cut-offs, but for a tight one on pairs and looser ones on triples. The bases are jun-cc-pV(n+d)Z for H, B to F and Al to Cl, cc-pwCVnZ for the d block, and aug-cc-pwCVnZ less its highest diffuse shell for the heavier p block, with core potentials from Cu on. The d block's outer cores and the heavier p block's d shells are correlated, and other cores are frozen. On 14 small reactions of ours, the local approximation was 0.014 eV (0.6% of their mean size) from canonical CCSD(T) on average, and at most 0.04 eV (3%), and bound every complex a little too weakly.", "charges_and_bond_orders": "Charges, Wiberg's bond orders (both in intrinsic atomic orbitals) and frontier levels are ωB97M-V's in SMD. Atoms are numbered by their lines in that point's own structure, and angles are in degrees.", "free_energies": "A free energy adds to each method's energy the zero-point and thermal terms of a rigid rotor and harmonic oscillator, with Grimme's free-rotor entropy for soft modes, at 1 mol/L. Each state is the lowest arrangement that was found for it, with no symmetry number or entropy of conformers, so values are for one bond. Changes of conformer and of hydrogen bonds, the moves of protons away from an intermediate's centre or within the reactants' and products' complexes, and a metal's uptake of water are all taken to be fast.", "barriers_and_rates": "The barrier is the largest rise in free energy along the path, from the separate reactants, their complex, or any intermediate that is reached before that rise's top. B3LYP-D4, with estimated thermal terms, judges which minima off the path are so reached. But where such a minimum seemed deep enough to raise the barrier, and its way in lay within about 30 kJ/mol of that top, ωB97M-V at 25 °C settles it for all methods. Every method's barrier is along the path that is lowest by ωB97M-V, which needn't be its own lowest. Rates are Eyring's, with no tunnelling or recrossing. The continuum is that of pure water at 25 °C at every temperature, which is a rough stand-in for a hot or concentrated bath, and its own entropy is counted in the energy. Bringing molecules together costs a gas's entropy here, so a barrier from the separate reactants probably grows too fast with temperature, by roughly 15 kJ/mol in 100 K, and these rates give no reliable activation energy."}, "known_errors": "These calculations missed their check against measurements, in every method. On 31 measured rates of molecules in water, ωB97M-V's barriers are 13 kJ/mol (17%) off on average, which is over a hundredfold in rate. It orders 49 of 53 clearly different pairs of molecules' rates rightly, but its differences are about as far off as the measured ones are large. Against 19 etch rates of Si, Ge and their compounds, each taken as one site's barrier, it's 27 kJ/mol (30%) off, and orders only 16 of 21 clear pairs rightly, so it doesn't predict selectivities. Its 22 activation energies are 30 kJ/mol (51%) too low on average. No molecule tested an oxidation, fluoride's attack on Si, or any bond of Si or Ge but Si–O, and nothing tested HfO₂, ZrO₂, a low-k film or any III–V compound but AlN. In our own tests, three new searches in place of the one, with an earlier and less thorough way of following them up, moved 102 barriers by 4 kJ/mol (6%) on average, 13 of them by over 10, and by at most 26. Converging and vibrating the structures again in a triple-zeta basis on every atom moved 21 smaller cases' barriers by 1.2 kJ/mol (1.4%) on average, and by at most 4. The forces leave out the grid's response. Adding it, on a finer grid, moved 34 structures' free energies by 0.3 kJ/mol on average (0.4% of a typical barrier), and by at most 3.", "separate_reactants": {"about": "The zero of every level is the cluster alone at 1 mol/L, and the etchant together with its waters at 1 mol/L, each in the continuum.", "cluster": {"centre": "Ge2", "centre's_charge": 1.94, "centre's_neighbours": [{"atoms": "Ge2–O5", "group": "O(Si), which leaves", "length_ang": 1.727, "bond_order": 0.81, "charge": -0.97, "hydrogen_bonds_accepted": 0}, {"atoms": "Ge2–O1", "group": "OH", "length_ang": 1.746, "bond_order": 0.84, "charge": -0.84, "hydrogen_bonds_accepted": 0, "angle_from_the_leaving_atom": 112}, {"atoms": "Ge2–F3", "group": "F", "length_ang": 1.743, "bond_order": 0.65, "charge": -0.56, "hydrogen_bonds_accepted": 0, "angle_from_the_leaving_atom": 109}, {"atoms": "Ge2–F4", "group": "F", "length_ang": 1.744, "bond_order": 0.65, "charge": -0.56, "hydrogen_bonds_accepted": 0, "angle_from_the_leaving_atom": 109}], "highest_filled_eV": -11.454, "lowest_empty_eV": 0.32}, "etchant_with_its_waters": {"molecules": "F⁻ + 3 H₂O", "highest_filled_eV": -11.043, "imaginary_modes_counted_as_real_per_cm": ["44i"]}}, "mechanism": "associative: the centre takes a new group, and the bond breaks afterwards", "lowest_path_found": [{"point": "the reactants' complex", "molecules": "GeSiH₄O₂F₂ + F⁻ + 3 H₂O", "free_energy_at_25_C_kJ_per_mol": {"ωB97M-V": 17.9, "PBE0-D3(BJ)": 15.0, "r²SCAN-D4": 8.7, "LC-ωPBE-D3(BJ)": 22.2, "ωB97M-V in C-PCM": 12.9}, "energy_without_thermal_terms_by_ωB97M-V_kJ_per_mol": -53.9, "centre": "Ge2", "centre's_charge": 1.9, "centre's_neighbours": [{"atoms": "Ge2–O5", "group": "O(Si), which leaves", "length_ang": 1.748, "bond_order": 0.76, "charge": -0.96, "hydrogen_bonds_accepted": 1}, {"atoms": "Ge2–O1", "group": "OH", "length_ang": 1.722, "bond_order": 0.92, "charge": -0.89, "hydrogen_bonds_accepted": 0, "angle_from_the_leaving_atom": 119}, {"atoms": "Ge2–F3", "group": "F", "length_ang": 1.749, "bond_order": 0.65, "charge": -0.56, "hydrogen_bonds_accepted": 0, "angle_from_the_leaving_atom": 108}, {"atoms": "Ge2–F4", "group": "F", "length_ang": 1.749, "bond_order": 0.64, "charge": -0.56, "hydrogen_bonds_accepted": 0, "angle_from_the_leaving_atom": 104}]}, {"point": "saddle 1", "what": "Between the two ends of its descents, Ge2–O9 forms.", "unstable_mode_per_cm": "32i", "that_mode_mostly_changes": ["Ge2–O9"], "free_energy_at_25_C_kJ_per_mol": {"ωB97M-V": 18.3, "PBE0-D3(BJ)": 17.1, "r²SCAN-D4": 9.1, "LC-ωPBE-D3(BJ)": 24.7, "ωB97M-V in C-PCM": 8.3}, "energy_without_thermal_terms_by_ωB97M-V_kJ_per_mol": -54.9, "centre": "Ge2", "centre's_charge": 1.9, "centre's_neighbours": [{"atoms": "Ge2–O5", "group": "O(Si), which leaves", "length_ang": 1.736, "bond_order": 0.79, "charge": -0.97, "hydrogen_bonds_accepted": 0}, {"atoms": "Ge2–O1", "group": "OH", "length_ang": 1.722, "bond_order": 0.92, "charge": -0.89, "hydrogen_bonds_accepted": 0, "angle_from_the_leaving_atom": 121}, {"atoms": "Ge2–F3", "group": "F", "length_ang": 1.75, "bond_order": 0.64, "charge": -0.57, "hydrogen_bonds_accepted": 0, "angle_from_the_leaving_atom": 105}, {"atoms": "Ge2–F4", "group": "F", "length_ang": 1.759, "bond_order": 0.61, "charge": -0.55, "hydrogen_bonds_accepted": 1, "angle_from_the_leaving_atom": 107}, {"atoms": "Ge2–O9", "group": "OH₂", "length_ang": 3.485, "bond_order": 0, "charge": -0.84, "hydrogen_bonds_accepted": 0, "angle_from_the_leaving_atom": 69}]}, {"point": "intermediate 1", "what": "an adduct", "molecules": "GeSiH₆O₃F₂ + F⁻ + 2 H₂O", "free_energy_at_25_C_kJ_per_mol": {"ωB97M-V": -11.7, "PBE0-D3(BJ)": -9.2, "r²SCAN-D4": -24.5, "LC-ωPBE-D3(BJ)": -4.5, "ωB97M-V in C-PCM": -23.7}, "energy_without_thermal_terms_by_ωB97M-V_kJ_per_mol": -90.3, "centre": "Ge2", "centre's_charge": 1.82, "centre's_neighbours": [{"atoms": "Ge2–O5", "group": "O(Si), which leaves", "length_ang": 1.785, "bond_order": 0.7, "charge": -0.99, "hydrogen_bonds_accepted": 0}, {"atoms": "Ge2–O1", "group": "OH", "length_ang": 1.777, "bond_order": 0.78, "charge": -0.89, "hydrogen_bonds_accepted": 0, "angle_from_the_leaving_atom": 122}, {"atoms": "Ge2–F3", "group": "F", "length_ang": 1.837, "bond_order": 0.51, "charge": -0.62, "hydrogen_bonds_accepted": 0, "angle_from_the_leaving_atom": 91}, {"atoms": "Ge2–F4", "group": "F", "length_ang": 1.786, "bond_order": 0.58, "charge": -0.59, "hydrogen_bonds_accepted": 0, "angle_from_the_leaving_atom": 120}, {"atoms": "Ge2–O9", "group": "OH₂", "length_ang": 1.939, "bond_order": 0.48, "charge": -0.74, "hydrogen_bonds_accepted": 0, "angle_from_the_leaving_atom": 88}]}, {"point": "saddle 2", "what": "Between the two ends of its descents, H16 moves from O9 to F7.", "unstable_mode_per_cm": "114i", "that_mode_mostly_changes": ["F7–H16", "O9–H16"], "free_energy_at_25_C_kJ_per_mol": {"ωB97M-V": -14.8, "PBE0-D3(BJ)": -11.8, "r²SCAN-D4": -26.2, "LC-ωPBE-D3(BJ)": -9.7, "ωB97M-V in C-PCM": -23.7}, "energy_without_thermal_terms_by_ωB97M-V_kJ_per_mol": -83.3, "note": "By ωB97M-V, with the thermal terms, it lies under a neighbouring minimum, and so is no barrier from that side.", "centre": "Ge2", "centre's_charge": 1.82, "centre's_neighbours": [{"atoms": "Ge2–O5", "group": "O(Si), which leaves", "length_ang": 1.797, "bond_order": 0.67, "charge": -0.97, "hydrogen_bonds_accepted": 1}, {"atoms": "Ge2–O1", "group": "OH", "length_ang": 1.788, "bond_order": 0.76, "charge": -0.87, "hydrogen_bonds_accepted": 0, "angle_from_the_leaving_atom": 122}, {"atoms": "Ge2–F3", "group": "F", "length_ang": 1.786, "bond_order": 0.59, "charge": -0.59, "hydrogen_bonds_accepted": 0, "angle_from_the_leaving_atom": 116}, {"atoms": "Ge2–F4", "group": "F", "length_ang": 1.837, "bond_order": 0.51, "charge": -0.62, "hydrogen_bonds_accepted": 0, "angle_from_the_leaving_atom": 91}, {"atoms": "Ge2–O9", "group": "OH₂", "length_ang": 1.909, "bond_order": 0.53, "charge": -0.77, "hydrogen_bonds_accepted": 0, "angle_from_the_leaving_atom": 92}], "other_changing_bonds": [{"atoms": "F7–H16", "length_ang": 1.168, "bond_order": 0.38}, {"atoms": "O9–H16", "length_ang": 1.177, "bond_order": 0.45}]}, {"point": "intermediate 2", "what": "an adduct", "molecules": "GeSiH₅O₃F₂⁻ + HF + 2 H₂O", "free_energy_at_25_C_kJ_per_mol": {"ωB97M-V": -28.9, "PBE0-D3(BJ)": -27.2, "r²SCAN-D4": -37.2, "LC-ωPBE-D3(BJ)": -23.0, "ωB97M-V in C-PCM": -45.1}, "energy_without_thermal_terms_by_ωB97M-V_kJ_per_mol": -106.5, "centre": "Ge2", "centre's_charge": 1.81, "centre's_neighbours": [{"atoms": "Ge2–O5", "group": "O(Si), which leaves", "length_ang": 1.791, "bond_order": 0.7, "charge": -0.99, "hydrogen_bonds_accepted": 0}, {"atoms": "Ge2–O1", "group": "OH", "length_ang": 1.808, "bond_order": 0.7, "charge": -0.84, "hydrogen_bonds_accepted": 1, "angle_from_the_leaving_atom": 119}, {"atoms": "Ge2–F3", "group": "F", "length_ang": 1.854, "bond_order": 0.49, "charge": -0.65, "hydrogen_bonds_accepted": 0, "angle_from_the_leaving_atom": 90}, {"atoms": "Ge2–F4", "group": "F", "length_ang": 1.845, "bond_order": 0.48, "charge": -0.64, "hydrogen_bonds_accepted": 0, "angle_from_the_leaving_atom": 92}, {"atoms": "Ge2–O9", "group": "OH", "length_ang": 1.806, "bond_order": 0.7, "charge": -0.84, "hydrogen_bonds_accepted": 1, "angle_from_the_leaving_atom": 119}]}, {"point": "saddle 3", "what": "Between the two ends of its descents, Ge2–F7 forms and H18 moves from F7 to O10.", "unstable_mode_per_cm": "180i", "that_mode_mostly_changes": ["O10–H18", "F7–H18", "Ge2–F7"], "free_energy_at_25_C_kJ_per_mol": {"ωB97M-V": 2.6, "PBE0-D3(BJ)": 12.0, "r²SCAN-D4": -11.6, "LC-ωPBE-D3(BJ)": 15.2, "ωB97M-V in C-PCM": 5.1}, "energy_without_thermal_terms_by_ωB97M-V_kJ_per_mol": -73.8, "centre": "Ge2", "centre's_charge": 1.76, "centre's_neighbours": [{"atoms": "Ge2–O5", "group": "O(Si), which leaves", "length_ang": 1.837, "bond_order": 0.61, "charge": -1.02, "hydrogen_bonds_accepted": 0}, {"atoms": "Ge2–O1", "group": "OH", "length_ang": 1.828, "bond_order": 0.68, "charge": -0.9, "hydrogen_bonds_accepted": 0, "angle_from_the_leaving_atom": 97}, {"atoms": "Ge2–F3", "group": "F", "length_ang": 1.895, "bond_order": 0.44, "charge": -0.62, "hydrogen_bonds_accepted": 1, "angle_from_the_leaving_atom": 94}, {"atoms": "Ge2–F4", "group": "F", "length_ang": 1.829, "bond_order": 0.51, "charge": -0.64, "hydrogen_bonds_accepted": 0, "angle_from_the_leaving_atom": 96}, {"atoms": "Ge2–F7", "group": "F", "length_ang": 2.222, "bond_order": 0.22, "charge": -0.56, "hydrogen_bonds_accepted": 1, "angle_from_the_leaving_atom": 179}, {"atoms": "Ge2–O9", "group": "OH", "length_ang": 1.833, "bond_order": 0.67, "charge": -0.9, "hydrogen_bonds_accepted": 0, "angle_from_the_leaving_atom": 98}], "other_changing_bonds": [{"atoms": "F7–H18", "length_ang": 1.142, "bond_order": 0.4}, {"atoms": "O10–H18", "length_ang": 1.209, "bond_order": 0.42}]}, {"point": "intermediate 3", "what": "an adduct", "molecules": "GeSiH₅O₃F₃²⁻ + H₃O⁺ + H₂O", "free_energy_at_25_C_kJ_per_mol": {"ωB97M-V": -3.4, "PBE0-D3(BJ)": 4.2, "r²SCAN-D4": -21.5, "LC-ωPBE-D3(BJ)": 6.4, "ωB97M-V in C-PCM": -3.1}, "energy_without_thermal_terms_by_ωB97M-V_kJ_per_mol": -85.4, "centre": "Ge2", "centre's_charge": 1.77, "centre's_neighbours": [{"atoms": "Ge2–O5", "group": "O(Si), which leaves", "length_ang": 1.923, "bond_order": 0.48, "charge": -0.94, "hydrogen_bonds_accepted": 1}, {"atoms": "Ge2–O1", "group": "OH", "length_ang": 1.858, "bond_order": 0.63, "charge": -0.93, "hydrogen_bonds_accepted": 0, "angle_from_the_leaving_atom": 90}, {"atoms": "Ge2–F3", "group": "F", "length_ang": 1.862, "bond_order": 0.49, "charge": -0.65, "hydrogen_bonds_accepted": 0, "angle_from_the_leaving_atom": 178}, {"atoms": "Ge2–F4", "group": "F", "length_ang": 1.869, "bond_order": 0.46, "charge": -0.65, "hydrogen_bonds_accepted": 0, "angle_from_the_leaving_atom": 88}, {"atoms": "Ge2–F7", "group": "F", "length_ang": 1.856, "bond_order": 0.48, "charge": -0.66, "hydrogen_bonds_accepted": 0, "angle_from_the_leaving_atom": 90}, {"atoms": "Ge2–O10", "group": "OH", "length_ang": 1.886, "bond_order": 0.58, "charge": -0.86, "hydrogen_bonds_accepted": 1, "angle_from_the_leaving_atom": 89}]}, {"point": "saddle 4", "what": "Between the two ends of its descents, H15 moves from O8 to O5.", "unstable_mode_per_cm": "241i", "that_mode_mostly_changes": ["O5–H15", "O8–H15"], "free_energy_at_25_C_kJ_per_mol": {"ωB97M-V": -10.1, "PBE0-D3(BJ)": -2.6, "r²SCAN-D4": -27.8, "LC-ωPBE-D3(BJ)": -0.6, "ωB97M-V in C-PCM": -12.1}, "energy_without_thermal_terms_by_ωB97M-V_kJ_per_mol": -86.8, "note": "By ωB97M-V, with the thermal terms, it lies under a neighbouring minimum, and so is no barrier from that side.", "centre": "Ge2", "centre's_charge": 1.77, "centre's_neighbours": [{"atoms": "Ge2–O5", "group": "O(Si), which leaves", "length_ang": 1.938, "bond_order": 0.46, "charge": -0.92, "hydrogen_bonds_accepted": 1}, {"atoms": "Ge2–O1", "group": "OH", "length_ang": 1.856, "bond_order": 0.64, "charge": -0.93, "hydrogen_bonds_accepted": 0, "angle_from_the_leaving_atom": 90}, {"atoms": "Ge2–F3", "group": "F", "length_ang": 1.858, "bond_order": 0.49, "charge": -0.65, "hydrogen_bonds_accepted": 0, "angle_from_the_leaving_atom": 178}, {"atoms": "Ge2–F4", "group": "F", "length_ang": 1.867, "bond_order": 0.46, "charge": -0.65, "hydrogen_bonds_accepted": 0, "angle_from_the_leaving_atom": 88}, {"atoms": "Ge2–F7", "group": "F", "length_ang": 1.856, "bond_order": 0.48, "charge": -0.66, "hydrogen_bonds_accepted": 0, "angle_from_the_leaving_atom": 89}, {"atoms": "Ge2–O10", "group": "OH", "length_ang": 1.881, "bond_order": 0.59, "charge": -0.86, "hydrogen_bonds_accepted": 1, "angle_from_the_leaving_atom": 89}], "other_changing_bonds": [{"atoms": "O5–H15", "length_ang": 1.288, "bond_order": 0.34}, {"atoms": "O8–H15", "length_ang": 1.138, "bond_order": 0.49}]}, {"point": "intermediate 4", "what": "an adduct", "molecules": "GeSiH₆O₃F₃⁻ + 2 H₂O", "free_energy_at_25_C_kJ_per_mol": {"ωB97M-V": -24.7, "PBE0-D3(BJ)": -13.1, "r²SCAN-D4": -34.2, "LC-ωPBE-D3(BJ)": -12.6, "ωB97M-V in C-PCM": -34.9}, "energy_without_thermal_terms_by_ωB97M-V_kJ_per_mol": -106.6, "centre": "Ge2", "centre's_charge": 1.79, "centre's_neighbours": [{"atoms": "Ge2–O5", "group": "OH(Si), which leaves", "length_ang": 2.083, "bond_order": 0.33, "charge": -0.84, "hydrogen_bonds_accepted": 0}, {"atoms": "Ge2–O1", "group": "OH", "length_ang": 1.832, "bond_order": 0.66, "charge": -0.92, "hydrogen_bonds_accepted": 0, "angle_from_the_leaving_atom": 90}, {"atoms": "Ge2–F3", "group": "F", "length_ang": 1.849, "bond_order": 0.49, "charge": -0.62, "hydrogen_bonds_accepted": 0, "angle_from_the_leaving_atom": 82}, {"atoms": "Ge2–F4", "group": "F", "length_ang": 1.843, "bond_order": 0.51, "charge": -0.64, "hydrogen_bonds_accepted": 0, "angle_from_the_leaving_atom": 85}, {"atoms": "Ge2–F7", "group": "F", "length_ang": 1.832, "bond_order": 0.52, "charge": -0.64, "hydrogen_bonds_accepted": 0, "angle_from_the_leaving_atom": 172}, {"atoms": "Ge2–O9", "group": "OH", "length_ang": 1.854, "bond_order": 0.61, "charge": -0.87, "hydrogen_bonds_accepted": 1, "angle_from_the_leaving_atom": 90}]}, {"point": "saddle 5", "what": "Between the two ends of its descents, Ge2–O5 breaks.", "unstable_mode_per_cm": "71i", "that_mode_mostly_changes": ["Ge2–O5"], "free_energy_at_25_C_kJ_per_mol": {"ωB97M-V": -14.9, "PBE0-D3(BJ)": -4.0, "r²SCAN-D4": -22.3, "LC-ωPBE-D3(BJ)": -0.7, "ωB97M-V in C-PCM": -26.7}, "energy_without_thermal_terms_by_ωB97M-V_kJ_per_mol": -98.8, "centre": "Ge2", "centre's_charge": 1.83, "centre's_neighbours": [{"atoms": "Ge2–O5", "group": "OH(Si), which leaves", "length_ang": 2.776, "bond_order": 0.08, "charge": -0.9, "hydrogen_bonds_accepted": 0}, {"atoms": "Ge2–O1", "group": "OH", "length_ang": 1.811, "bond_order": 0.7, "charge": -0.85, "hydrogen_bonds_accepted": 1, "angle_from_the_leaving_atom": 76}, {"atoms": "Ge2–F3", "group": "F", "length_ang": 1.846, "bond_order": 0.5, "charge": -0.64, "hydrogen_bonds_accepted": 0, "angle_from_the_leaving_atom": 86}, {"atoms": "Ge2–F4", "group": "F", "length_ang": 1.79, "bond_order": 0.57, "charge": -0.61, "hydrogen_bonds_accepted": 0, "angle_from_the_leaving_atom": 180}, {"atoms": "Ge2–F7", "group": "F", "length_ang": 1.843, "bond_order": 0.49, "charge": -0.6, "hydrogen_bonds_accepted": 1, "angle_from_the_leaving_atom": 87}, {"atoms": "Ge2–O9", "group": "OH", "length_ang": 1.8, "bond_order": 0.73, "charge": -0.86, "hydrogen_bonds_accepted": 0, "angle_from_the_leaving_atom": 75}]}, {"point": "the products' complex", "molecules": "GeH₂O₂F₃⁻ + SiH₄O + 2 H₂O", "free_energy_at_25_C_kJ_per_mol": {"ωB97M-V": -30.8, "PBE0-D3(BJ)": -27.3, "r²SCAN-D4": -40.3, "LC-ωPBE-D3(BJ)": -20.3, "ωB97M-V in C-PCM": -42.4}, "energy_without_thermal_terms_by_ωB97M-V_kJ_per_mol": -111.5, "centre": "Ge2", "centre's_charge": 1.85, "centre's_neighbours": [{"atoms": "Ge2–O5", "group": "OH(Si), which leaves", "length_ang": 3.971, "bond_order": 0, "charge": -0.92, "hydrogen_bonds_accepted": 1}, {"atoms": "Ge2–O1", "group": "OH", "length_ang": 1.776, "bond_order": 0.78, "charge": -0.89, "hydrogen_bonds_accepted": 0}, {"atoms": "Ge2–F3", "group": "F", "length_ang": 1.838, "bond_order": 0.51, "charge": -0.64, "hydrogen_bonds_accepted": 0}, {"atoms": "Ge2–F4", "group": "F", "length_ang": 1.785, "bond_order": 0.59, "charge": -0.59, "hydrogen_bonds_accepted": 0}, {"atoms": "Ge2–F7", "group": "F", "length_ang": 1.858, "bond_order": 0.48, "charge": -0.61, "hydrogen_bonds_accepted": 1}, {"atoms": "Ge2–O9", "group": "OH", "length_ang": 1.803, "bond_order": 0.71, "charge": -0.85, "hydrogen_bonds_accepted": 1}]}], "barrier": {"at_25_C_kJ_per_mol": {"ωB97M-V": 31.5, "PBE0-D3(BJ)": 39.2, "r²SCAN-D4": 25.7, "LC-ωPBE-D3(BJ)": 38.1}, "range_over_the_methods_kJ_per_mol": 24.5, "that_range_as_percent_of_ωB97M-V's_barrier": 78, "by_ωB97M-V_it_runs": "from intermediate 2 to saddle 3", "its_parts_by_ωB97M-V_kJ_per_mol": {"energy_in_a_vacuum": 142.5, "the_continuum": -109.8, "zero_point_energy": -6.3, "thermal_enthalpy": -2.2, "minus_T_times_entropy": 7.4}, "the_same_rise_by_the_structures'_B3LYP-D4_kJ_per_mol": 42.6}, "rates": [{"celsius": 25, "barrier_by_ωB97M-V_kJ_per_mol": 31.5, "log10_of_the_rate_per_second_with_1_mol_per_L_of_etchant": {"ωB97M-V": 7.3, "PBE0-D3(BJ)": 5.9, "r²SCAN-D4": 8.3, "LC-ωPBE-D3(BJ)": 6.1, "ωB97M-V in C-PCM": 4.0}}, {"celsius": 80, "barrier_by_ωB97M-V_kJ_per_mol": 32.5, "log10_of_the_rate_per_second_with_1_mol_per_L_of_etchant": {"ωB97M-V": 8.1, "PBE0-D3(BJ)": 6.9, "r²SCAN-D4": 8.9, "LC-ωPBE-D3(BJ)": 7.1, "ωB97M-V in C-PCM": 5.3}}], "another_path": {"mechanism": "associative: the centre takes a new group, and the bond breaks afterwards", "points": ["the reactants' complex", "saddle 1", "intermediate 1", "saddle 2", "intermediate 2", {"point": "saddle 6", "what": "Between the two ends of its descents, Ge2–F7 forms, H18 moves from F7 to O10, H19 moves from O10 to O8 and H20 moves from O8 to O1.", "unstable_mode_per_cm": "156i", "that_mode_mostly_changes": ["O10–H18", "Ge2–F7", "F7–H18"], "free_energy_at_25_C_kJ_per_mol": {"ωB97M-V": 0.4, "PBE0-D3(BJ)": 8.5, "r²SCAN-D4": -14.3, "LC-ωPBE-D3(BJ)": 11.9, "ωB97M-V in C-PCM": -5.6}, "energy_without_thermal_terms_by_ωB97M-V_kJ_per_mol": -75.7, "centre": "Ge2", "centre's_charge": 1.77, "centre's_neighbours": [{"atoms": "Ge2–O5", "group": "O(Si), which leaves", "length_ang": 1.832, "bond_order": 0.61, "charge": -1.01, "hydrogen_bonds_accepted": 0}, {"atoms": "Ge2–O1", "group": "OH", "length_ang": 1.851, "bond_order": 0.62, "charge": -0.84, "hydrogen_bonds_accepted": 1, "angle_from_the_leaving_atom": 97}, {"atoms": "Ge2–F3", "group": "F", "length_ang": 1.831, "bond_order": 0.51, "charge": -0.64, "hydrogen_bonds_accepted": 0, "angle_from_the_leaving_atom": 96}, {"atoms": "Ge2–F4", "group": "F", "length_ang": 1.854, "bond_order": 0.49, "charge": -0.65, "hydrogen_bonds_accepted": 0, "angle_from_the_leaving_atom": 96}, {"atoms": "Ge2–F7", "group": "FH", "length_ang": 2.265, "bond_order": 0.2, "charge": -0.55, "hydrogen_bonds_accepted": 0, "angle_from_the_leaving_atom": 179}, {"atoms": "Ge2–O9", "group": "OH", "length_ang": 1.828, "bond_order": 0.68, "charge": -0.91, "hydrogen_bonds_accepted": 0, "angle_from_the_leaving_atom": 98}], "other_changing_bonds": [{"atoms": "F7–H18", "length_ang": 1.117, "bond_order": 0.43}, {"atoms": "O10–H18", "length_ang": 1.236, "bond_order": 0.39}]}, {"point": "intermediate 5", "what": "an adduct", "molecules": "GeSiH₆O₃F₃⁻ + 2 H₂O", "free_energy_at_25_C_kJ_per_mol": {"ωB97M-V": -42.1, "PBE0-D3(BJ)": -30.3, "r²SCAN-D4": -51.6, "LC-ωPBE-D3(BJ)": -29.6, "ωB97M-V in C-PCM": -53.3}, "energy_without_thermal_terms_by_ωB97M-V_kJ_per_mol": -127.8, "centre": "Ge2", "centre's_charge": 1.8, "centre's_neighbours": [{"atoms": "Ge2–O5", "group": "O(Si), which leaves", "length_ang": 1.839, "bond_order": 0.6, "charge": -1.01, "hydrogen_bonds_accepted": 0}, {"atoms": "Ge2–O1", "group": "OH₂", "length_ang": 2.072, "bond_order": 0.35, "charge": -0.7, "hydrogen_bonds_accepted": 0, "angle_from_the_leaving_atom": 90}, {"atoms": "Ge2–F3", "group": "F", "length_ang": 1.827, "bond_order": 0.52, "charge": -0.64, "hydrogen_bonds_accepted": 0, "angle_from_the_leaving_atom": 94}, {"atoms": "Ge2–F4", "group": "F", "length_ang": 1.844, "bond_order": 0.5, "charge": -0.63, "hydrogen_bonds_accepted": 0, "angle_from_the_leaving_atom": 91}, {"atoms": "Ge2–F7", "group": "F", "length_ang": 1.842, "bond_order": 0.51, "charge": -0.64, "hydrogen_bonds_accepted": 0, "angle_from_the_leaving_atom": 175}, {"atoms": "Ge2–O9", "group": "OH", "length_ang": 1.847, "bond_order": 0.62, "charge": -0.87, "hydrogen_bonds_accepted": 1, "angle_from_the_leaving_atom": 90}]}, {"point": "saddle 7", "what": "Between the two ends of its descents, H18 moves from O10 to O5 and H19 moves from O9 to O10.", "unstable_mode_per_cm": "532i", "that_mode_mostly_changes": ["O5–H18", "O10–H18"], "free_energy_at_25_C_kJ_per_mol": {"ωB97M-V": -10.3, "PBE0-D3(BJ)": -4.6, "r²SCAN-D4": -29.8, "LC-ωPBE-D3(BJ)": -0.6, "ωB97M-V in C-PCM": -21.2}, "energy_without_thermal_terms_by_ωB97M-V_kJ_per_mol": -91.8, "centre": "Ge2", "centre's_charge": 1.78, "centre's_neighbours": [{"atoms": "Ge2–O5", "group": "O(Si), which leaves", "length_ang": 1.985, "bond_order": 0.42, "charge": -0.91, "hydrogen_bonds_accepted": 1}, {"atoms": "Ge2–O1", "group": "OH", "length_ang": 1.866, "bond_order": 0.59, "charge": -0.87, "hydrogen_bonds_accepted": 1, "angle_from_the_leaving_atom": 91}, {"atoms": "Ge2–F3", "group": "F", "length_ang": 1.846, "bond_order": 0.5, "charge": -0.64, "hydrogen_bonds_accepted": 0, "angle_from_the_leaving_atom": 88}, {"atoms": "Ge2–F4", "group": "F", "length_ang": 1.852, "bond_order": 0.49, "charge": -0.63, "hydrogen_bonds_accepted": 0, "angle_from_the_leaving_atom": 86}, {"atoms": "Ge2–F7", "group": "F", "length_ang": 1.844, "bond_order": 0.51, "charge": -0.65, "hydrogen_bonds_accepted": 0, "angle_from_the_leaving_atom": 174}, {"atoms": "Ge2–O9", "group": "OH", "length_ang": 1.872, "bond_order": 0.59, "charge": -0.88, "hydrogen_bonds_accepted": 1, "angle_from_the_leaving_atom": 90}], "other_changing_bonds": [{"atoms": "O5–H18", "length_ang": 1.249, "bond_order": 0.38}, {"atoms": "O9–H19", "length_ang": 1.687, "bond_order": 0.13}, {"atoms": "O10–H18", "length_ang": 1.173, "bond_order": 0.45}]}, "intermediate 4", "saddle 5", "the products' complex"], "barrier_at_25_C_kJ_per_mol": {"ωB97M-V": 31.8, "PBE0-D3(BJ)": 35.6, "r²SCAN-D4": 29.4, "LC-ωPBE-D3(BJ)": 34.9, "ωB97M-V in C-PCM": 39.5}}, "a_third_path": {"mechanism": "associative: the centre takes a new group, and the bond breaks afterwards", "points": ["the reactants' complex", {"point": "saddle 8", "what": "Between the two ends of its descents, Ge2–O9 forms and H18 moves from O9 to F7.", "unstable_mode_per_cm": "35i", "that_mode_mostly_changes": ["Ge2–O9"], "free_energy_at_25_C_kJ_per_mol": {"ωB97M-V": 23.7, "PBE0-D3(BJ)": 24.1, "r²SCAN-D4": 16.4, "LC-ωPBE-D3(BJ)": 28.6, "ωB97M-V in C-PCM": 15.7}, "energy_without_thermal_terms_by_ωB97M-V_kJ_per_mol": -47.1, "centre": "Ge2", "centre's_charge": 1.89, "centre's_neighbours": [{"atoms": "Ge2–O5", "group": "O(Si), which leaves", "length_ang": 1.747, "bond_order": 0.76, "charge": -0.96, "hydrogen_bonds_accepted": 1}, {"atoms": "Ge2–O1", "group": "OH", "length_ang": 1.723, "bond_order": 0.92, "charge": -0.88, "hydrogen_bonds_accepted": 0, "angle_from_the_leaving_atom": 118}, {"atoms": "Ge2–F3", "group": "F", "length_ang": 1.753, "bond_order": 0.63, "charge": -0.56, "hydrogen_bonds_accepted": 0, "angle_from_the_leaving_atom": 109}, {"atoms": "Ge2–F4", "group": "F", "length_ang": 1.755, "bond_order": 0.63, "charge": -0.57, "hydrogen_bonds_accepted": 0, "angle_from_the_leaving_atom": 107}, {"atoms": "Ge2–O9", "group": "OH₂", "length_ang": 3.137, "bond_order": 0.04, "charge": -0.78, "hydrogen_bonds_accepted": 1, "angle_from_the_leaving_atom": 74}]}, "intermediate 2", "saddle 6", "intermediate 5", "saddle 7", "intermediate 4", "saddle 5", "the products' complex"], "barrier_at_25_C_kJ_per_mol": {"ωB97M-V": 31.8, "PBE0-D3(BJ)": 35.6, "r²SCAN-D4": 29.4, "LC-ωPBE-D3(BJ)": 34.9, "ωB97M-V in C-PCM": 39.5}}, "other_minima": [{"point": "intermediate 6", "what": "an adduct", "molecules": "GeSiH₄O₂F₃⁻ + 3 H₂O", "free_energy_at_25_C_kJ_per_mol": {"ωB97M-V": -37.7, "PBE0-D3(BJ)": -31.1, "r²SCAN-D4": -44.7, "LC-ωPBE-D3(BJ)": -26.5, "ωB97M-V in C-PCM": -49.1}, "energy_without_thermal_terms_by_ωB97M-V_kJ_per_mol": -118.2, "centre": "Ge2", "centre's_charge": 1.85, "centre's_neighbours": [{"atoms": "Ge2–O5", "group": "O(Si), which leaves", "length_ang": 1.8, "bond_order": 0.67, "charge": -0.97, "hydrogen_bonds_accepted": 1}, {"atoms": "Ge2–O1", "group": "OH", "length_ang": 1.77, "bond_order": 0.8, "charge": -0.89, "hydrogen_bonds_accepted": 0, "angle_from_the_leaving_atom": 122}, {"atoms": "Ge2–F3", "group": "F", "length_ang": 1.841, "bond_order": 0.5, "charge": -0.63, "hydrogen_bonds_accepted": 0, "angle_from_the_leaving_atom": 91}, {"atoms": "Ge2–F4", "group": "F", "length_ang": 1.785, "bond_order": 0.59, "charge": -0.59, "hydrogen_bonds_accepted": 0, "angle_from_the_leaving_atom": 117}, {"atoms": "Ge2–F7", "group": "F", "length_ang": 1.853, "bond_order": 0.49, "charge": -0.61, "hydrogen_bonds_accepted": 1, "angle_from_the_leaving_atom": 90}]}], "net_reaction": {"about": "That bond's reaction with the neutral reagent, between separate molecules in the continuum with no explicit water, each at 1 mol/L but for water, which is pure. Against eight measured equilibria, ωB97M-V's net reactions are 28 kJ/mol (109%) too favourable for the four in which HF replaces a borate's OH, and 6 (47%) off on average for the rest. Against the NBS tables (Wagman et al., J. Phys. Chem. Ref. Data 11, Suppl. 2, 1982), ωB97M-V in SMD hydrates a lone HF 14 kJ/mol (43%) too weakly, and a water 4 kJ/mol (16%) too strongly, which by itself makes the side with HF too high.", "smiles": "F + [OH][Ge]([F])([F])[O][SiH3] >> O[SiH3] + [OH][Ge]([F])([F])[F]", "free_energy_at_25_C_kJ_per_mol": {"ωB97M-V": -11.1, "PBE0-D3(BJ)": -10.2, "r²SCAN-D4": -15.3, "LC-ωPBE-D3(BJ)": -8.7, "CCSD(T)": -6.9, "ωB97M-V in C-PCM": -4.9}, "energy_without_thermal_terms_by_ωB97M-V_kJ_per_mol": -5.5}, "other_saddles_or_held_points": {"about": "These are the structures' own B3LYP-D4 energies, with no thermal terms, above the reactants' complex. None is on the paths above.", "list": [{"between": ["intermediate 6", "intermediate 5"], "is_a_saddle": true, "energy_kJ_per_mol": -31.0, "changing_bonds_ang": ["Ge–O 2.97"]}, {"between": ["intermediate 4", "intermediate 2"], "is_a_saddle": true, "energy_kJ_per_mol": -0.6, "changing_bonds_ang": ["Ge–F 2.45", "F–H 1.05", "O–H 1.33"]}, {"between": ["the reactants' complex", "intermediate 6"], "is_a_saddle": true, "energy_kJ_per_mol": 10.6, "changing_bonds_ang": ["Ge–F 2.90"]}]}, "starts_in_the_search": 9174, "series": ["Ge–OSiH₃, with OH or F on the centre, in which what changes is the number of F groups on the centre", "Ge(OH)F₂–OSiH₃ with each etchant"], "structures_ang": {"the separate cluster": ["O -0.495 -1.999 0.074", "Ge -1.225 -0.424 0.258", "F -2.601 -0.207 -0.789", "F -1.912 -0.199 1.846", "O -0.098 0.848 -0.045", "Si 1.522 1.114 -0.334", "H -1.110 -2.737 0.234", "H 1.848 0.696 -1.716", "H 2.334 0.344 0.635", "H 1.737 2.566 -0.162"], "the reactants' complex": ["O 0.215 -2.306 -0.779", "Ge -0.580 -1.832 0.674", "F -1.729 -3.084 1.090", "F 0.483 -1.796 2.062", "O -1.410 -0.295 0.720", "Si -2.723 0.423 -0.021", "F 1.670 -0.606 -1.739", "O 0.325 1.714 -1.673", "O 2.808 0.130 0.508", "O 0.686 1.770 1.214", "H 0.836 -1.567 -1.197", "H -2.747 0.072 -1.458", "H -3.963 -0.053 0.634", "H -2.564 1.879 0.171", "H 0.385 1.898 -0.714", "H 0.801 0.855 -1.764", "H 3.621 0.617 0.310", "H 2.451 -0.155 -0.376", "H -0.043 1.132 1.298", "H 1.478 1.205 1.040"], "saddle 1": ["O -0.837 1.688 0.755", "Ge -0.545 1.605 -0.940", "F -0.853 3.201 -1.588", "F 1.156 1.413 -1.348", "O -1.433 0.513 -1.956", "Si -2.410 -0.829 -1.864", "F -0.532 -0.337 2.075", "O 2.823 -0.523 0.048", "O 0.192 -1.700 -0.119", "O 2.011 -0.099 2.653", "H 2.607 -0.315 0.990", "H -2.745 -1.144 -0.459", "H -3.649 -0.495 -2.606", "H -1.737 -1.968 -2.522", "H 1.030 -0.167 2.497", "H -0.135 -1.271 0.706", "H 2.490 0.241 -0.450", "H 1.128 -1.417 -0.161", "H 2.153 0.801 2.985", "H -0.714 0.802 1.303"], "intermediate 1": ["O 0.033 1.570 0.409", "Ge -0.195 0.556 -1.032", "F -1.086 1.923 -1.877", "F 1.038 0.640 -2.321", "O -1.596 -0.535 -1.221", "Si -3.123 -0.246 -1.783", "F -0.002 -1.917 1.658", "O 3.174 -0.178 0.649", "O 0.800 -0.968 -0.366", "O 1.211 0.212 2.547", "H 2.671 0.078 1.456", "H -3.799 0.824 -1.009", "H -3.121 0.116 -3.222", "H -3.872 -1.514 -1.608", "H 1.073 0.464 3.471", "H 0.391 -1.436 0.549", "H 3.487 0.658 0.271", "H 1.733 -0.710 -0.129", "H 0.717 -0.639 2.399", "H 0.466 1.100 1.161"], "saddle 2": ["O -1.042 0.258 2.498", "Ge -1.267 0.463 0.737", "F -2.221 1.803 0.040", "F -2.831 -0.494 0.848", "O -0.583 -0.706 -0.445", "Si -1.321 -1.934 -1.281", "F 1.952 0.996 2.136", "O 1.186 1.648 -1.925", "O 0.275 1.582 0.607", "O 2.091 -1.255 0.541", "H 2.106 1.942 -2.009", "H -2.495 -1.439 -2.038", "H -0.302 -2.443 -2.231", "H -1.737 -3.036 -0.382", "H 2.160 -0.510 1.174", "H 1.147 1.316 1.352", "H 1.196 0.724 -2.222", "H 0.637 1.628 -0.319", "H 1.217 -1.113 0.128", "H -0.168 0.570 2.788"], "intermediate 2": ["O -1.486 0.115 -0.584", "Ge -0.110 -1.012 -0.259", "F -1.264 -2.209 0.562", "F 1.020 0.221 -1.037", "O 0.318 -2.248 -1.482", "Si 1.362 -2.177 -2.759", "F -2.993 2.897 2.268", "O 1.063 1.695 2.180", "O 0.875 -0.888 1.250", "O -1.133 2.473 0.772", "H -2.314 -0.286 -0.271", "H 1.316 -3.512 -3.406", "H 2.754 -1.907 -2.322", "H 0.954 -1.152 -3.751", "H 1.074 0.755 1.874", "H 0.506 -1.467 1.935", "H -0.315 2.260 1.294", "H -2.212 2.708 1.647", "H -1.304 1.655 0.243", "H 1.888 2.079 1.847"], "saddle 3": ["O -0.554 -0.141 -1.683", "Ge -0.268 -0.885 -0.039", "F 0.746 0.630 0.477", "F -1.510 -2.169 -0.435", "O 1.203 -1.881 -0.506", "Si 2.087 -2.928 0.386", "F -2.016 0.366 0.522", "O 0.336 3.092 -0.460", "O -0.365 -1.377 1.724", "O -2.187 2.466 -0.518", "H -0.089 0.706 -1.751", "H 1.280 -4.073 0.888", "H 2.735 -2.275 1.555", "H 3.160 -3.470 -0.489", "H 0.616 2.210 -0.117", "H 0.114 -0.727 2.259", "H -2.691 3.079 0.044", "H -2.121 1.385 0.019", "H -1.234 2.812 -0.549", "H 0.759 3.177 -1.329"], "intermediate 3": ["O 0.285 0.220 -2.799", "Ge -0.469 -0.525 -1.274", "F -1.804 -1.344 -2.281", "F 0.617 -2.034 -1.452", "O 0.909 0.274 -0.196", "Si 2.424 -0.347 0.028", "F -1.524 0.983 -1.030", "O 0.014 1.916 1.417", "O -1.774 0.374 2.228", "O -1.217 -1.274 0.287", "H -0.262 -0.024 -3.560", "H 3.159 0.657 0.842", "H 2.413 -1.625 0.781", "H 3.146 -0.533 -1.253", "H 0.668 2.092 2.115", "H 0.454 1.240 0.698", "H -1.640 -0.297 1.478", "H -0.770 1.344 1.838", "H -1.964 -1.835 0.030", "H -2.664 0.738 2.105"], "saddle 4": ["O 0.156 0.286 -2.788", "Ge -0.536 -0.514 -1.263", "F -1.864 -1.366 -2.245", "F 0.611 -1.970 -1.489", "O 0.857 0.325 -0.209", "Si 2.422 -0.215 -0.079", "F -1.627 0.956 -0.960", "O 0.059 1.872 1.477", "O -1.690 0.257 2.358", "O -1.198 -1.308 0.308", "H -0.392 0.028 -3.544", "H 3.140 0.821 0.708", "H 2.514 -1.501 0.650", "H 3.066 -0.340 -1.406", "H 0.443 1.191 0.650", "H -0.375 2.641 1.070", "H -1.406 -0.201 3.164", "H -0.679 1.301 1.924", "H -1.955 -1.864 0.073", "H -1.546 -0.398 1.603"], "intermediate 4": ["O 0.694 -2.053 -0.423", "Ge 0.542 -1.096 1.133", "F 0.200 0.013 2.572", "F -0.842 -2.163 1.717", "O -0.953 0.064 0.263", "Si -1.926 1.177 1.062", "F 1.729 -2.079 2.122", "O -0.779 0.329 -2.279", "O 1.826 0.090 0.511", "O 1.860 0.782 -2.077", "H 0.062 -2.786 -0.408", "H -1.141 2.336 1.537", "H -2.618 0.508 2.181", "H -2.914 1.635 0.056", "H 1.884 0.566 -1.103", "H -0.908 0.119 -0.761", "H 0.200 0.508 -2.335", "H 1.905 0.839 1.119", "H -0.916 -0.509 -2.748", "H 2.096 1.719 -2.139"], "saddle 5": ["O -1.460 -0.191 -1.601", "Ge -1.777 0.597 -0.001", "F -1.983 2.227 -0.842", "F -3.534 0.362 0.244", "O 0.948 0.968 -0.379", "Si 1.870 1.219 0.973", "F -1.354 -1.012 0.791", "O 1.062 -1.301 -1.850", "O -1.218 1.411 1.504", "O 0.834 -2.628 0.589", "H 1.091 -1.909 -1.076", "H 3.311 1.104 0.620", "H 1.585 0.237 2.047", "H 1.597 2.592 1.451", "H 1.148 0.172 -0.939", "H -1.227 2.371 1.366", "H 0.109 -1.060 -1.910", "H 0.521 -3.545 0.578", "H 0.028 -2.087 0.736", "H -1.552 0.475 -2.302"], "the products' complex": ["O -1.428 -0.651 -1.130", "Ge -0.781 -2.152 -0.437", "F -2.479 -2.717 -0.014", "F -0.633 -3.569 -1.513", "O 0.259 1.549 -1.431", "Si -0.474 3.002 -1.131", "F 0.979 -1.753 -0.876", "O 0.621 0.054 2.438", "O -0.259 -2.315 1.280", "O 2.097 0.497 0.150", "H -0.745 0.037 -1.301", "H 0.502 4.120 -1.210", "H -1.105 3.020 0.214", "H -1.515 3.173 -2.170", "H 0.302 -0.811 2.088", "H 1.118 -0.168 3.240", "H 0.996 1.246 -0.819", "H -1.005 -2.635 1.814", "H 1.661 0.458 1.035", "H 1.889 -0.385 -0.226"], "saddle 6": ["O 0.187 0.485 -0.815", "Ge -0.701 -0.943 -0.044", "F 0.345 -0.707 1.440", "F -1.967 -0.857 -1.395", "O 0.309 -2.275 -0.796", "Si 1.612 -2.167 -1.779", "F -1.969 0.705 0.856", "O 1.336 2.350 0.692", "O -1.806 -2.009 0.949", "O -0.867 2.397 2.064", "H -0.321 0.819 -1.569", "H 2.058 -3.553 -2.082", "H 2.747 -1.446 -1.143", "H 1.300 -1.493 -3.068", "H 1.496 3.141 0.155", "H -2.607 -2.192 0.434", "H -0.698 2.109 2.976", "H -1.451 1.497 1.450", "H 0.037 2.473 1.609", "H 0.960 1.667 0.065"], "intermediate 5": ["O -0.276 -0.302 1.670", "Ge -0.288 1.476 0.605", "F -0.427 3.118 -0.184", "F -2.090 1.461 0.997", "O -0.581 0.547 -0.954", "Si -1.947 -0.086 -1.588", "F -0.012 2.265 2.246", "O 0.601 -2.334 0.278", "O 1.535 1.305 0.363", "O 2.600 -0.863 -0.786", "H 0.036 -1.112 1.145", "H -2.953 0.953 -1.939", "H -1.571 -0.798 -2.838", "H -2.598 -1.068 -0.680", "H 1.374 -1.899 -0.171", "H 2.008 1.643 1.139", "H 0.984 -3.031 0.834", "H 2.236 -0.023 -0.391", "H 2.535 -0.742 -1.745", "H -1.166 -0.509 1.998"], "saddle 7": ["O -0.363 -0.399 1.700", "Ge -0.408 1.230 0.792", "F -0.446 2.820 -0.145", "F -2.248 1.115 0.615", "O -0.333 0.294 -0.956", "Si -1.614 -0.178 -1.893", "F -0.624 2.194 2.348", "O 1.131 -2.419 0.773", "O 1.461 1.287 0.859", "O 1.911 -0.561 -0.912", "H 0.559 -1.708 1.183", "H -2.421 0.985 -2.328", "H -1.032 -0.836 -3.092", "H -2.484 -1.158 -1.198", "H 1.781 -1.387 -0.350", "H 1.759 2.168 0.587", "H 1.756 -2.681 1.466", "H 0.802 -0.213 -1.073", "H 2.083 0.151 -0.221", "H -1.271 -0.704 1.845"], "saddle 8": ["O -1.173 0.945 2.277", "Ge -1.484 1.243 0.609", "F -0.765 2.710 -0.026", "F -3.185 1.663 0.504", "O -1.212 -0.052 -0.533", "Si -1.052 -0.190 -2.189", "F 0.771 -0.491 2.729", "O -0.259 -2.363 1.124", "O 1.614 0.746 0.593", "O 2.410 -1.063 -1.318", "H 0.161 -1.744 1.769", "H 0.048 0.677 -2.665", "H -0.761 -1.613 -2.455", "H -2.322 0.212 -2.838", "H 2.144 -0.390 -0.646", "H 2.238 1.449 0.824", "H -0.657 -1.759 0.474", "H 1.428 0.265 1.443", "H 2.408 -0.583 -2.158", "H -0.354 0.338 2.483"], "intermediate 6": ["O -1.802 -1.114 0.510", "Ge -0.924 -0.812 -0.998", "F -0.730 -2.622 -1.269", "F -1.783 -0.746 -2.561", "O 0.863 -0.597 -1.027", "Si 2.017 -1.641 -1.609", "F -1.137 1.027 -0.917", "O 1.802 0.688 1.316", "O -2.362 0.950 2.229", "O -0.311 2.492 1.241", "H -0.604 2.149 0.372", "H 3.284 -0.870 -1.614", "H 1.699 -2.074 -2.990", "H 2.180 -2.826 -0.734", "H 1.496 0.267 0.483", "H 2.666 1.068 1.098", "H -2.022 -0.302 1.032", "H -3.186 1.424 2.037", "H 0.497 1.955 1.410", "H -1.642 1.586 1.992"]}, "run_times": ["search by a learned potential (OrbMol-v2) plus a model of solvation, 2 runs (10 to 20 atoms): 170 to 1,249 s each on 16 vCPUs (AMD EPYC, Intel Xeon).", "convergence of saddles, with the descents to their ends, by B3LYP-D4 in C-PCM water, in PySCF, 12 runs (20 atoms): 225 to 826 s each on 8 vCPUs (AMD EPYC, Intel Xeon).", "relaxation of the lowest candidates by B3LYP-D4 in C-PCM water, in PySCF, 9 runs (20 atoms): 56 to 613 s each on 8 vCPUs (AMD EPYC, Intel Xeon).", "vibrations by B3LYP-D4 in C-PCM water, in PySCF, 16 runs (20 atoms): 349 to 644 s each on 16 vCPUs (AMD EPYC, Intel Xeon).", "def2-TZVPD single points in PySCF, in four functionals in SMD water, and in ωB97M-V also in C-PCM and a vacuum, 24 runs (2 to 20 atoms): 11 to 697 s each on 4 vCPUs (AMD EPYC, Intel Xeon).", "search by a learned potential (OrbMol-v2) plus a model of solvation, 4 runs (2 to 10 atoms): 11 to 204 s each on 4 vCPUs (AMD EPYC).", "relaxation of the lowest candidates by B3LYP-D4 in C-PCM water, in PySCF, 5 runs (2 to 10 atoms): 12 to 192 s each on 4 vCPUs (AMD EPYC, Intel Xeon).", "vibrations by B3LYP-D4 in C-PCM water, in PySCF, 5 runs (2 to 10 atoms): 7 to 223 s each on 4 vCPUs (AMD EPYC, Intel Xeon)."]}